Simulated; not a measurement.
{"formula": "La2CrSbO7", "space_group": "Imma", "property": "effective masses", "method": {"name": "r²SCAN+U without spin–orbit coupling or phonons, as the bare bands' conductivity masses, averaged over each edge's carriers at 300 K", "program": "The DFT code and BoltzTraP2 26.3.1", "known_error": "We have no test on magnets, whose masses depend strongly on the functional and the U."}, "notes": ["A carrier's mass is the harmonic mean over directions.", "The distance to the next band is the least at one k-point, among the states within 0.1 eV of the edge.", "A density-of-states mass is that of one band with both spins which would hold as many carriers.", "The moments are held in their order, which a real crystal may have lost at 300 K. Another order, even of nearly the same energy, can halve or double a heavy mass.", "These masses can depend strongly on the U, and with the same U two codes differed by a quarter in one of our tests. Real carriers in such a crystal may hop as small polarons, which are left out.", "Coordinates of k are in the reciprocal axes of the conventional cell.", "The remaining notes are on the crystal's structure and ground state.", "In our tests on oxides, the gap in r²SCAN with a U missed measured ones by 0.5 eV on average, and was about as often too wide as too narrow.", "r²SCAN+U can choose the wrong magnetic order, or give one to a crystal that really has none."], "caution": "The crystal's structure or ground state is in some doubt; see the notes after the results.", "structure": {"cell": {"a": 7.464, "b": 7.478, "c": 10.488}, "sites": [["La", "4a", 0, 0, 0], ["La", "4c", 0.25, 0.25, 0.25], ["Cr", "4d", 0.25, 0.25, 0.75], ["Sb", "4b", 0, 0, 0.5], ["O", "4e", 0, 0.25, 0.1276], ["O", "4e", 0, 0.25, 0.4263], ["O", "4e", 0, 0.25, 0.8315], ["O", "16j", 0.1956, 0.0454, 0.6248]], "relaxed_in": "r²SCAN+U (U = 1 eV on Cr)", "starting_structure": "a guess, made by putting other elements into another crystal's structure, and relaxing or resizing it with learned potentials"}, "values": {"electron_mass_mₑ": 0.84, "electron_masses_by_direction_mₑ": {"along c": 0.69, "along b": 0.71, "along a": 1.4}, "electron_density_of_states_mass_mₑ": 0.53, "effective_density_of_conduction_states_at_300_K_per_cm3": 9.7e+18, "conduction_bottom_at": "Γ", "distance_to_the_next_conduction_band_of_its_spin_eV": 0.41, "distance_to_the_conduction_bottom_of_the_other_spin_eV": 0.1, "hole_mass_mₑ": 2.0, "hole_masses_by_direction_mₑ": {"along a": 1.4, "along c": 2.0, "along b": 3.6}, "hole_density_of_states_mass_mₑ": 1.3, "effective_density_of_valence_states_at_300_K_per_cm3": 3.8e+19, "valence_top_at": "zone-boundary point k = (0, 0, 1)", "distance_to_the_next_valence_band_of_its_spin_eV": 0.43, "distance_to_the_valence_top_of_the_other_spin_eV": 1.24}, "ground_state": {"method": "r²SCAN+U", "program": "dft", "energy_above_hull_meV_per_atom": 30, "magnetic_order": "ferromagnetic", "kind_of_order_is_decided_in_this_method": false}, "notes_on_the_results": {"notes": ["The remaining notes are on the crystal's structure and ground state.", "The magnetic order is undecided, since the lowest states are too close to rank with confidence.", "The gap depends on the order: in r²SCAN+U and on the same k-points, another state, with opposed spins and no net moment, has a gap that is 0.15 eV wider."]}, "run_times": {"this_property": ["r²SCAN+U single point with band energies, 5 runs (22 atoms, 128 k-points, spin-polarised): from 51 s (bands at 141 k-points) to 1.7 min (bands at 320 k-points) on 16 vCPUs (AMD EPYC), summing to 5.7 min.", "BoltzTraP2, band interpolation and Boltzmann transport (22 atoms, 5 bands, 360 irreducible k-points): 3 s on 4 vCPUs (AMD EPYC).", "Together these used 91 vCPU-minutes."]}}